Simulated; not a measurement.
{"formula": "Zr6Pd5Zn", "space_group": "P-1", "property": "orbital make-up of the electronic states", "method": {"name": "r²SCAN, with Löwdin's projections of the states", "program": "our DFT code", "known_error": "In our tests on 61 crystals, our DFT code and VASP agreed within 0.05 eV on a centre and 1 point on a share nine times in ten, but another choice of orbitals often changes a share by 10 to 60% of itself, and typically moves a centre by 0.1 eV, or by 0.3 for an early metal's d and 0.7 for a metal's p."}, "notes": ["Our DFT code projects the states on free atoms' orbitals, made orthogonal by Löwdin's method, and our own script averages over energy, so counts and shares are approximate.", "A shell's centre is the mean energy of the middle 80% of its filled states, over all its element's atoms, and its marks are the means around their 10% and 90% points. Its count includes its share of the bonds, so a formally empty shell has one too.", "In our tests against measurement (in arXiv:1505.05245 and arXiv:2007.11150), r²SCAN put the d states of Zn and Cd 1.6 to 3.2 eV too high.", "Energies are from the Fermi level, and states are counted down to −12 eV, or −17 for Zr 4d and Zn 3d. A shell may have gaps between its marks, so its centre is a mean and needn't be a level. Weight in a distant band can pull a mark far out, and the centre too.", "Densities of states are of both spins, and are converged to about 5%, except beside narrow peaks and in dips. Those at the Fermi level are averaged over about 0.1 eV, so beside a steep edge they take in its tail.", "The rest of the states lies in shells that aren't named, such as most elements' outer s, or in no orbital, as between the atoms. Most metals' empty p shells aren't projected on, so their neighbours' counts and shares take in part of that weight.", "The remaining notes are on the crystal's structure and ground state.", "r²SCAN can give a metal moments that are too large, or that the real one lacks, and can choose the wrong order."], "structure": {"cell": {"a": 4.813, "b": 6.898, "c": 7.886, "alpha": 115.45, "beta": 106.39, "gamma": 90.71}, "sites": [["Zr", "2i", 0.1919, 0.4352, 0.3588], ["Zr", "2i", 0.2065, 0.923, 0.3255], ["Zr", "2i", 0.4899, 0.7309, 0.9577], ["Pd", "1a", 0, 0, 0], ["Pd", "2i", 0.2715, 0.871, 0.6713], ["Pd", "2i", 0.2778, 0.3034, 0.6889], ["Zn", "1c", 0, 0.5, 0]], "relaxed_in": "r²SCAN", "starting_structure": "a calculated one from the Alexandria database"}, "values": {"filled_shells": {"Zr 4d": {"electrons_per_atom": 3.0, "centre_eV": -2.11, "lower_mark_eV": -4.8, "upper_mark_eV": -0.3}, "Pd 4d": {"electrons_per_atom": 9.2, "centre_eV": -3.79, "lower_mark_eV": -4.8, "upper_mark_eV": -2.4}, "Zn 3d": {"electrons_per_atom": 9.9, "centre_eV": -7.31, "lower_mark_eV": -7.4, "upper_mark_eV": -7.3}}, "states_at_the_fermi_level_per_eV_per_atom": 0.76, "mean_states_per_eV_per_atom_in_ranges_from_the_fermi_level": {"−1.5 to 0 eV": 0.73, "−0.3 to 0 eV": 0.78, "0 to 0.3 eV": 0.71, "0 to 1.5 eV": 0.83}, "shares_at_the_fermi_level_percent": {"Zr 4d": 70, "Pd 4d": 12, "the rest": 18}, "states_at_the_fermi_level_per_eV_per_atom_of_its_element": {"Zr 4d": 1.06, "Pd 4d": 0.21, "Zn 3d": 0.014}}, "ground_state": {"method": "r²SCAN", "program": "our DFT code", "energy_above_hull_meV_per_atom": 61, "magnetic_order": "antiferromagnetic"}, "notes_on_the_results": {"notes": ["Within 1.5 eV of the Fermi level the density of states, per eV and atom and averaged over about 0.1 eV, is highest (1.02) at +0.70 eV. Within 1.5 eV of the Fermi level it is lowest (0.38) at the lower end of that range."]}, "run_times": {"this_property": ["Our DFT code, r²SCAN single point with density of states (24 atoms, 144 k-points, 880-point k-mesh for the density of states, spin-polarised): 13 min on 16 vCPUs (Intel Xeon)."]}}